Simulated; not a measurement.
{"formula": "TiMo2", "space_group": "I4/mmm", "property": "plasma frequency and Fermi velocity", "method": {"name": "r²SCAN", "program": "The DFT code and BoltzTraP2 26.3.1", "known_error": "In our tests on 28 metals, its plasma frequencies missed the measured ones by 13% in the median and were mostly too high, most of all in the magnets Fe and FeSn, at 1.7 and 2.6 times the measured."}, "notes": ["BoltzTraP2 interpolated the bands from 387 irreducible k-points. The sums over the Fermi surface are at 300 K, without spin–orbit coupling. The plasma frequency is Drude's, unscreened. All electrons are taken to have one mean free path λ, which isn't calculated. Correlations that make electrons heavier are left out."], "values": {"plasma_frequency_eV": 6.1, "rms_fermi_velocity_1e5_m_per_s": 5.64, "resistivity_times_mean_free_path_1e-16_ohm_m2": 7.78, "lowest_plasma_frequency_eV": 4.25, "highest_plasma_frequency_eV": 6.84, "resistivity_times_mean_free_path_along_best_axis_1e-16_ohm_m2": 6.21, "resistivity_times_mean_free_path_along_worst_axis_1e-16_ohm_m2": 15.7}, "structure": {"cell": {"a": 3.136, "c": 9.575}, "sites": [["Ti", "2a", 0, 0, 0], ["Mo", "4e", 0, 0, 0.3264]], "relaxed_in": "r²SCAN", "starting_structure": "a calculated one from the Open Quantum Materials Database"}, "ground_state": {"method": "r²SCAN", "program": "dft", "energy_above_hull_meV_per_atom": 0, "magnetic_order": "none"}, "notes_on_the_results": {"notes": ["The plasma frequency is 6.84 eV in the ab plane and 4.25 along c, with a root mean square of 6.10. On their own k-mesh, these sums have 0.70 states per eV and atom at the Fermi level.", "The resistivity times λ is 6.21 × 10⁻¹⁶ Ω m² in the ab plane and 15.7 along c, with a harmonic mean of 7.78."]}, "run_times": {"this_property": ["r²SCAN single point with band energies, 3 runs (3 atoms, 972 k-points): from 8 s (bands at 161 k-points) to 9 s (bands at 320 k-points) on 4 vCPUs (AMD EPYC), summing to 25 s.", "BoltzTraP2, band interpolation and Boltzmann transport, 2 runs (3 atoms, 6 bands): 16 s (161 irreducible k-points) and 16 s (387 irreducible k-points) on 4 vCPUs (AMD EPYC).", "Together these used 3.8 vCPU-minutes."]}}